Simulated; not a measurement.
{"formula": "Sc2HfAl9", "space_group": "P4/mmm", "property": "electron–phonon coupling and superconductivity", "method": {"name": "Harmonic phonons and their coupling to the electrons by linear response in PBEsol, with spin–orbit coupling, and then the isotropic Eliashberg equations, with an assumed μ* of 0.13, the conventional value (arXiv:cond-mat/9604124), which we take at the phonons' root mean square energy", "program": "dft", "known_error": "In our tests on 11 heavy superconductors it gave 0.4 to 3.4 times the measured transition temperatures, and typically 0.8 times."}, "notes": ["The mesh of phonons stands for a supercell 12 Å wide. The electrons' smearing of 0.4 eV, with which the phonons were calculated, can hide a weak charge-density wave. For the sums over the Fermi surface, the phonons and their coupling were interpolated onto a much denser mesh.", "A transition temperature of zero means that none was found down to 0.1 K.", "It's in PBEsol since we don't run r²SCAN's linear response with spin–orbit coupling."], "caution": "Some of these results are doubtful; see the notes after them.", "structure": {"cell": {"a": 4.08, "c": 12.206}, "sites": [["Sc", "2g", 0, 0, 0.3325], ["Hf", "1a", 0, 0, 0], ["Al", "1c", 0.5, 0.5, 0], ["Al", "2e", 0, 0.5, 0.5], ["Al", "2h", 0.5, 0.5, 0.3329], ["Al", "4i", 0, 0.5, 0.1666]], "relaxed_in": "r²SCAN", "starting_structure": "a calculated one from the Alexandria database"}, "values": {"electron_phonon_coupling_lambda": 0.26, "lambda_by_the_element_that_moves": {"Sc": 0.04, "Hf": 0.04, "Al": 0.17}, "three_lowest_branches_share_of_lambda_percent": 18, "most_strongly_coupled_share_of_the_zone_that_gives_half_of_lambda_percent": 44, "superconducting_temperature_K": 0.0, "superconducting_temperature_at_other_mu_star_K": {"0.10": 0, "0.16": 0}, "superconducting_temperature_anisotropic_K": 0.0, "sommerfeld_coefficient_with_phonon_enhancement_mJ_per_K2_per_mol_of_formula_units": 12, "states_of_both_spins_at_fermi_level_per_eV_per_atom": 0.34, "plasma_energy_eV": 5.4, "root_mean_square_fermi_speed_1e6_m_per_s": 0.73, "coupling_weighted_logarithmic_mean_phonon_energy_meV": 25, "coupling_weighted_root_mean_square_phonon_energy_meV": 29, "lambda_times_mean_square_phonon_energy_meV2": 220, "phonon_energy_below_which_half_of_lambda_lies_meV": 30, "highest_phonon_energy_meV": 43}, "ground_state": {"method": "r²SCAN", "program": "dft", "energy_above_hull_meV_per_atom": 4, "magnetic_order": "none"}, "notes_on_the_results": {"notes": ["The values aren't for the structure given, but for the one to which it relaxes again in PBEsol without spin–orbit coupling, where its volume is 0.9% smaller.", "With an eighth of the points on the mesh for the Fermi surface, λ comes out within 1%. The full mesh's density of states is within 3% of the converged one. The phonons' own mesh wasn't refined. The phonons were calculated directly at none of the wavevectors that would double the primitive cell, so an instability there could be missed."]}, "run_times": {"this_property": ["PBEsol single point, 2 runs (12 atoms): 8 s (50 k-points) and 17 s (432 k-points) on 4 vCPUs (Intel Xeon).", "PBEsol relaxation (12 atoms, 243 k-points, 5 steps): 18 s on 4 vCPUs (Intel Xeon).", "PBEsol+SOC DFPT electron–phonon coupling with its ground state, Boltzmann resistivity and Eliashberg equations (12 atoms, 243 k-points, 9-point q-mesh, 4,608-point fine k- and q-mesh): 37 min on 60 vCPUs (Intel Xeon).", "Together these used 37 vCPU-hours."]}}